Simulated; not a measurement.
{"formula": "Na3Sm3HfS8", "space_group": "R-3m", "property": "relaxed structure and formation energy", "method": {"name": "r²SCAN", "program": "our DFT code", "known_error": "On compounds of trivalent lanthanides with 4f in the core in our tests, it missed measured volumes by 1.5% and five formation enthalpies by 0.1 eV per atom on average. Its competing phases and elements may have used any of our builds. Put on one zero, their energies agreed within 0.13 meV per atom in nine of ten, but about one magnetic run in fifty ended in another state."}, "notes": ["A learned potential took the relaxation's first steps, and DFT finished it. No distortion of lower symmetry was looked for, except any that an order of spins or orbitals brings, so the crystal may be unstable against one.", "The values with spin–orbit coupling rest on a further run, with no atom moved. All the others leave it out.", "The hull is built from a list of measured and predicted phases of these elements, in the same method. Most of those were relaxed by a learned potential and then loosely by DFT, which in a few left the potential's cell as it was.", "A label such as S1 counts that element's sites, in the structure's order.", "Our list of phases has no other structure of this formula, so none was compared.", "Sm is calculated as trivalent, with its 4f electrons held in the core, so their moment and levels are left out. Its PAW file is pslibrary's, regenerated with an added f projector that was set by agreement with VASP.", "Holding 4f in the core leaves false steps in formation energy from one lanthanide to the next. The energy above the hull mostly cancels these steps. A frozen 4f shell overstates the lanthanides' contraction. In our r²SCAN tests against measured cells, insulators' volumes were typically 2% too large with Pr or Nd and 1 to 2% too small with Dy to Tm, against 0.5% too large with Y, La or Lu. Sm's empty 4f level may really lie below the conduction band, and narrow the gap.", "The gap in r²SCAN is usually too narrow, unless a real 4f level lies inside it.", "Its values with spin–orbit coupling are our DFT code's without it, plus the changes that VASP finds in r²SCAN, since our DFT code can't add it with our PAW files that hold 4f electrons in the core."], "values": {"formation_energy_eV_per_atom": -2.047, "energy_above_hull_meV_per_atom": 9, "band_gap_eV": 2.24, "gap_is_direct": true, "least_direct_gap_eV": 2.24, "density_g_per_cm3": 4.31, "volume_Å3_per_atom": 24.52, "magnetic_order_without_4f_moments": "none", "formation_energy_with_spin_orbit_eV_per_atom": -2.041, "band_gap_with_spin_orbit_eV": 2.18, "least_direct_gap_with_spin_orbit_eV": 2.18, "dimensions_of_bonding": 3, "is_polar": false, "nearest_neighbours_Å": {"Hf–S": 2.58, "Sm–S": 2.78, "Na–S": 2.91}, "neighbours": {"Na": "6 S at 2.91 Å [NaS₆ octahedron, angles 79 to 101°]", "Sm": "6 S (2 at 2.78 and 4 at 2.81 Å) [SmS₆ octahedron, angles 80 to 100°]", "Hf": "6 S at 2.58 Å [HfS₆ octahedron]", "S1": "3 Sm at 2.78 Å and 3 Na at 2.91 Å", "S2": "1 Hf at 2.58 Å, 2 Sm at 2.81 Å and 2 Na at 2.91 Å"}, "shortest_distances_of_other_pairs_Å": {"Na–Na": 3.99, "Sm–Sm": 3.99, "Sm–Hf": 3.99}, "lowest_mixture_of_other_formulas": [{"formula": "NaSmS2", "space_group": "R-3m", "share_of_atoms": 0.533, "formation_energy_eV_per_atom": -2.111, "structure_is_from": "the Materials Project"}, {"formula": "Sm2HfS5", "space_group": "Pnma", "share_of_atoms": 0.267, "formation_energy_eV_per_atom": -2.199, "structure_is_from": "the Materials Project"}, {"formula": "Na2HfS3", "space_group": "C2/m", "share_of_atoms": 0.2, "formation_energy_eV_per_atom": -1.72, "structure_is_by_analogy": true}], "energy_above_that_mixture_meV_per_atom": 9}, "structure": {"cell": {"a": 7.985, "c": 19.98}, "sites": [["Na", "9d", 0.5, 0, 0.5], ["Sm", "9e", 0.5, 0, 0], ["Hf", "3a", 0, 0, 0], ["S", "6c", 0, 0, 0.2554], ["S", "18h", 0.1541, 0.8459, 0.073]], "relaxed_in": "r²SCAN", "before_relaxation": {"source": "a calculated one from the Alexandria database", "space_group": "R-3m", "cell": {"a": 8.003, "c": 20.245}, "sites": [["Na", "9d", 0.5, 0, 0.5], ["Sm", "9e", 0.5, 0, 0], ["Hf", "3a", 0, 0, 0], ["S", "6c", 0, 0, 0.2561], ["S", "18h", 0.154, 0.846, 0.0723]]}}, "notes_on_the_results": {"notes": ["Through its 6 S, Na shares edges with 4 Na, 4 Sm and 2 Hf, and corners with 6 Sm. Through its 6 S, Sm shares edges with 4 Na, 4 Sm and 2 Hf, and corners with 6 Na. Through its 6 S, Hf shares edges with 6 Na and 6 Sm.", "The formation energy is relative to bcc Na, rhombohedral Sm, hcp Hf and orthorhombic S₈.", "No moments survive from a start with parallel spins.", "The band gap is direct, at Γ.", "In VASP's r²SCAN, the gap with spin–orbit coupling is 2.18 eV, against 2.25 eV without it."]}, "run_times": {"relaxation_and_ground_state": ["The learned potential PET-OMat, first guess at the structure, which DFT may not use (15 atoms): 10 s on 4 vCPUs (AMD EPYC).", "Our DFT code, r²SCAN single point, 2 runs (15 atoms): 15 s (3×3×3 k-mesh, spin-polarised) and 16 s (5×5×5 k-mesh) on 4 vCPUs (Intel Xeon).", "Our DFT code, r²SCAN relaxation (15 atoms, 3×3×3 k-mesh, 5 steps): 43 s on 4 vCPUs (Intel Xeon).", "Our DFT code, r²SCAN single point with band energies (15 atoms, 3×3×3 k-mesh, bands at 39 k-points): 8 s on 16 vCPUs (Intel Xeon).", "Our DFT code, r²SCAN single point with band energies (15 atoms, 3×3×3 k-mesh, bands at 11 k-points): 20 s on 4 vCPUs (Intel Xeon)."]}}